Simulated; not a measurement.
{"material": "amorphous In₁₆Te₈₄", "family": "selector and phase-change alloys", "design": {"base": "Te", "second": "In", "second_percent": 16, "third": null, "third_percent": 0, "fourth": null, "fourth_percent": 0}, "nominal_atomic_percent": {"In": 16.0, "Te": 84.0}, "method": "One cell of this glass. A learned potential (a NEP) made a melt of about 100 atoms at 1400 K. The DFT code then cooled it on r²SCAN+rVV10's own forces, from 1200 to 300 K at 14 K/ps under 0.3 GPa, at Γ, with large-core PAW datasets, a cutoff of 300 eV, a smearing of 0.15 eV, steps of 12 fs and a loose convergence of the electrons. It then relaxed the atoms and the volume at 0 K, with its usual datasets. One cell's values scatter about the glass's. The load was chosen to bring six trial glasses near their measured densities when a learned potential cooled them. So fast a quench leaves more disorder than a real glass has, and the composition may really crystallise or unmix. The DFT code calculated the cells in r²SCAN+rVV10 at Γ, without spin. A cell counts as relaxed if no force is over 0.15 eV/Å. A learned potential proposes how the ions follow a strain or a field, and directions in which it slides are pinned. That can leave one cell's modulus a fifth too high. The moduli are Voigt's averages, an upper bound. Neighbours are counted within 0.4 Å of the sum of their covalent radii but not across four-membered rings, and their means are over the atoms. The mean bond length averages each kind of bond's median. The formation energy is from the elements' crystals, in the same build and at the same cutoff but on their own k-meshes, with no correction. The electrons' responses are plain r²SCAN's. ε∞ and the Born charges are by perturbation theory, on a shifted 2×2×2 mesh. The spectrum is the DFT code's, of independent electrons on a 2×2×2 mesh, with the empty bands raised by HSE06's shift. Tauc's line is fitted where α is 100,000 to 400,000 per cm. The index is at 1550 nm, from that spectrum alone. The index leaves out the defects' absorption, below the Tauc gap or under 0.25 eV in r²SCAN. From that cut up to the foot of the range of Tauc's fit, or to 0.2 eV above the cut if that is higher, ε₂ is capped by a curve of Tauc's form, (1 − cut/E)², which is scaled to meet the spectrum there, so that ε₂ falls to zero with no step. That shape is a choice. The cut, and the share of ε₂ that the cap keeps, are the whole glass's. A nearly gapless cell's index can be a fifth from the others'. In plain r²SCAN this cell's gap is 0.68 eV at Γ, but 0.46 eV on the spectrum's mesh, so a gap at Γ overstates its band gap.", "check_against_measurements": "None of these values has been checked against measurements.", "atoms_in_the_cell": {"In": 16, "Te": 84}, "density_g_per_cm3": 5.783, "youngs_modulus_gpa": null, "mean_coordination": 2.68, "mean_bond_length_angstrom": 2.856, "formation_energy_ev_per_atom": -0.067, "static_dielectric_constant": 36.803, "refractive_index": 4.485, "tauc_gap_ev": 0.779, "bulk_modulus_gpa": null, "shear_modulus_gpa": null, "electronic_dielectric_constant": 17.474, "hse06_gap_between_levels_at_gamma_ev": 0.966, "failures": [], "structure_relaxed_by_dft": {"cubic_cell_side_angstrom": 15.334, "positions_angstrom": {"In": [[1.278, 14.217, 9.882], [1.752, 0.317, 1.867], [1.85, 9.323, 5.866], [8.993, 9.539, 0.067], [11.203, 13.688, 7.453], [0.376, 3.873, 0.109], [11.876, 2.299, 7.409], [8.87, 1.537, 12.057], [5.307, 13.949, 10.54], [5.225, 5.021, 3.677], [10.37, 9.703, 7.659], [7.155, 7.425, 5.652], [13.631, 0.706, 13.002], [11.136, 6.118, 6.41], [15.327, 4.767, 5.927], [5.601, 2.807, 13.467]], "Te": [[7.057, 9.489, 11.26], [9.613, 0.151, 4.394], [0.852, 8.429, 11.461], [0.668, 7.139, 4.532], [4.754, 6.35, 11.714], [0.998, 11.454, 2.601], [12.386, 5.057, 2.996], [10.327, 13.849, 2.162], [3.352, 7.034, 2.775], [6.721, 14.218, 8.054], [15.189, 11.206, 6.611], [1.702, 8.83, 0.318], [10.197, 4.266, 4.596], [13.574, 1.914, 0.268], [8.928, 7.251, 7.895], [14.92, 13.559, 12.219], [4.13, 14.357, 2.805], [14.22, 3.142, 3.902], [12.766, 12.597, 9.516], [9.733, 13.082, 11.268], [5.836, 7.982, 1.577], [1.578, 3.782, 12.927], [3.603, 8.583, 7.986], [10.793, 8.092, 1.759], [8.311, 11.197, 9.54], [6.312, 2.605, 10.717], [6.478, 10.023, 4.922], [5.186, 1.348, 4.593], [8.301, 3.448, 14.277], [2.308, 0.369, 14.337], [14.674, 6.365, 1.05], [12.404, 8.592, 5.766], [1.505, 12.904, 14.096], [1.922, 3.177, 2.483], [4.24, 5.103, 14.276], [3.454, 10.502, 3.779], [5.438, 11.709, 14.708], [9.494, 11.934, 6.179], [3.332, 0.593, 10.59], [2.071, 11.648, 9.137], [9.376, 15.316, 9.206], [4.871, 6.101, 6.698], [1.466, 0.984, 5.959], [10.765, 10.312, 13.358], [12.27, 0.677, 9.768], [10.818, 5.834, 14.404], [5.112, 0.205, 14.492], [14.976, 0.115, 7.866], [13.378, 10.959, 1.34], [2.247, 3.458, 6.932], [13.091, 7.531, 14.324], [4.667, 3.065, 1.692], [7.682, 5.097, 11.119], [9.206, 7.804, 11.991], [10.293, 3.703, 10.486], [10.152, 9.819, 3.804], [14.356, 15.031, 1.809], [14.195, 8.451, 8.082], [8.576, 2.327, 1.482], [4.175, 9.252, 14.461], [7.689, 6.318, 3.063], [6.414, 3.629, 5.875], [12.186, 0.173, 5.501], [12.351, 4.008, 12.801], [0.146, 13.18, 4.602], [3.397, 4.711, 9.96], [9.114, 2.693, 7.89], [4.009, 12.948, 5.21], [7.375, 14.161, 12.54], [7.387, 7.479, 14.337], [13.186, 4.743, 7.897], [12.352, 11.781, 3.707], [4.17, 11.468, 11.038], [12.412, 9.777, 9.778], [14.826, 2.628, 11.329], [11.796, 12.503, 14.901], [5.476, 10.652, 7.419], [7.903, 15.007, 1.177], [10.91, 15.296, 13.351], [7.402, 11.534, 1.315], [1.279, 6.418, 9.257], [14.151, 6.461, 11.901], [4.446, 0.253, 7.069], [0.06, 10.127, 13.79]]}}, "notes_on_the_results": {"why_null": "Values of youngs_modulus_gpa, bulk_modulus_gpa and shear_modulus_gpa that aren't known to be sound are left out."}, "run_times": ["melt and quench on a learned NEP in LAMMPS, and an anneal on PET-MAD-S 1.6, of which only 4 hot melts are used here, 6 runs (100 atoms): 605 to 1,158 s each on 4 vCPUs (AMD EPYC, Intel Xeon).", "r²SCAN+rVV10 dynamics in the DFT code, for one of a quench's four stages, 16 runs (100 atoms): 154 to 228 s each on one H100.", "r²SCAN+rVV10 relaxation, 4 runs (100 atoms): 133 to 587 s each on 8 vCPUs (AMD EPYC, Intel Xeon).", "r²SCAN optical spectrum and HSE06 levels in the DFT code, 4 runs (100 atoms): 193 to 323 s each on 16 vCPUs (AMD EPYC, Intel Xeon).", "r²SCAN+rVV10 elastic constants in the DFT code, with the ions' moves proposed by the learned potential PET-MAD-S 1.6, 4 runs (100 atoms): 214 to 312 s each on 16 vCPUs (AMD EPYC, Intel Xeon).", "r²SCAN response to a field in the DFT code, 3 runs (100 atoms): 26 to 36 s each on one H100.", "r²SCAN+rVV10 force constants in the DFT code, along moves proposed by the learned potential PET-MAD-S 1.6, 3 runs (100 atoms): 223 to 344 s each on 16 vCPUs (Intel Xeon)."]}